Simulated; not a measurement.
{"formula": "Na2BaSrBr6", "space_group": "R3", "property": "spin–orbit splittings at the band edges", "method": {"name": "r²SCAN with spin–orbit coupling", "program": "dft", "known_error": "In our tests on 11 semiconductors with no atom heavier than tellurium, r²SCAN's split-off energies were typically 5% under the measured ones (in Carrier and Wei, arXiv:cond-mat/0403409), while its gaps are usually too narrow, and its spin splittings have had only one test against measurement (Sakano et al., arXiv:1205.3005)."}, "notes": ["The bands, and so the gap, were made self-consistent with spin–orbit coupling, with no atom moved.", "The remaining notes are on the crystal's structure and ground state.", "The gap of a halide in r²SCAN+rVV10 is typically 25 to 35% too narrow, by our tests."], "caution": "Some of these results are doubtful; see the notes after them.", "structure": {"cell": {"a": 7.639, "c": 20.05}, "sites": [["Na", "3a", 0, 0, 0], ["Na", "3a", 0, 0, 0.4947], ["Ba", "3a", 0, 0, 0.2057], ["Sr", "3a", 0, 0, 0.6969], ["Br", "9b", 0.022, 0.3176, 0.0916], ["Br", "9b", 0.0163, 0.6174, 0.259]], "relaxed_in": "r²SCAN+rVV10", "starting_structure": "a calculated one from the Alexandria database"}, "values": {"r²SCAN_gap_without_the_coupling_eV": 5.15, "r²SCAN_gap_with_the_coupling_eV": 5.02, "valence_top_at": "Γ", "conduction_bottom_at": "Γ", "valence_spin_splitting_meV": 0, "valence_spin_splitting_coefficient_α_eV_Å": "under 0.05", "conduction_spin_splitting_meV": 0, "conduction_spin_splitting_coefficient_α_eV_Å": "under 0.05"}, "ground_state": {"method": "r²SCAN+rVV10", "program": "dft", "energy_above_hull_meV_per_atom": 64, "magnetic_order": "none"}, "notes_on_the_results": {"notes": ["Without the coupling, the valence edge at Γ has three levels within 109 meV. With it, the second pair of levels there lies 77 meV lower than the first, and the third 317 meV lower. The closest fit to one threefold level has a split-off energy of 266 meV. That doesn't count as a value, since without the coupling another level lies only 163 meV beyond them, and may be among those pairs.", "Without the coupling, the conduction edge isn't a threefold level that lies clear of the other bands, so it gets no split-off energy.", "Spins at the valence edge: the band's two branches lie within 1 meV of each other. Near Γ they have no splitting that is linear in k, or one with a coefficient under 0.05 eV Å. The fit gives about 0.024, which is too small to be resolved here.", "Spins at the conduction edge: the band's two branches lie within 1 meV of each other. Near Γ they have no splitting that is linear in k, or one with a coefficient under 0.05 eV Å. The fit gives about 0.024, which is too small to be resolved here."]}, "run_times": {"this_property": ["r²SCAN single point, 2 runs (10 atoms): 5 s (3×3×3 k-mesh) and 19 s (5×5×5 k-mesh) on 4 vCPUs (Intel Xeon).", "r²SCAN single point with band energies, 2 runs (10 atoms, 3×3×3 k-mesh): 9 s (bands at 3 k-points) and 16 s (bands at 50 k-points) on 4 vCPUs (Intel Xeon).", "r²SCAN+SOC single point with band energies (10 atoms, 3×3×3 k-mesh, with a search for the band edges over many further k-points): 29 s on 16 vCPUs (Intel Xeon).", "Together these used 11 vCPU-minutes."]}}